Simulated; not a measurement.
{"formula": "C11H18CdO10", "space_group": "P-1", "property": "electric field gradients and quadrupole couplings", "method": {"name": "r²SCAN+rVV10", "program": "dft", "known_error": "In our tests on 74 crystals, 83 quadrupole couplings of various elements lay typically 10% from the measured ones, and within 25% four times in five, though small ones can be far off."}, "notes": ["The gradients are for atoms at rest. Vzz is the tensor's principal value of largest size. A coupling is the size of eQVzz/h, for the isotope's tabulated quadrupole moment Q (Stone, IAEA, INDC(NDS)-0833, 2021). A site's number counts its element's sites in the structure's order.", "Our tests had no ²H. Where water or a CH₃, NH₃ or NH₄ group turns, a measured coupling is an average, and can be far smaller.", "The remaining notes are on the crystal's structure and ground state.", "The gap in r²SCAN+rVV10 is typically 20 to 30% too narrow, by our tests."], "caution": "Some of these results are doubtful; see the notes after them.", "values": {"sites": {"Cd": {"Vzz_1e21_V_per_m2": 6.85, "asymmetry": 0.44}, "H1": {"Vzz_1e21_V_per_m2": 3.48, "asymmetry": 0.13, "isotope": "2H", "quadrupole_coupling_size_MHz": 0.24, "highest_NQR_line_MHz": 0.188}, "H2": {"Vzz_1e21_V_per_m2": 3.23, "asymmetry": 0.14, "isotope": "2H", "quadrupole_coupling_size_MHz": 0.223, "highest_NQR_line_MHz": 0.176}, "H3": {"Vzz_1e21_V_per_m2": 2.6, "asymmetry": 0.07, "isotope": "2H", "quadrupole_coupling_size_MHz": 0.18, "highest_NQR_line_MHz": 0.138}, "H4": {"Vzz_1e21_V_per_m2": 2.9, "asymmetry": 0.09, "isotope": "2H", "quadrupole_coupling_size_MHz": 0.2, "highest_NQR_line_MHz": 0.155}, "H5": {"Vzz_1e21_V_per_m2": 2.74, "asymmetry": 0.03, "isotope": "2H", "quadrupole_coupling_size_MHz": 0.189, "highest_NQR_line_MHz": 0.144}, "H6": {"Vzz_1e21_V_per_m2": 3.29, "asymmetry": 0.1, "isotope": "2H", "quadrupole_coupling_size_MHz": 0.227, "highest_NQR_line_MHz": 0.176}, "H7": {"Vzz_1e21_V_per_m2": 4.03, "asymmetry": 0.08, "isotope": "2H", "quadrupole_coupling_size_MHz": 0.279, "highest_NQR_line_MHz": 0.215}, "H8": {"Vzz_1e21_V_per_m2": 3.34, "asymmetry": 0.08, "isotope": "2H", "quadrupole_coupling_size_MHz": 0.231, "highest_NQR_line_MHz": 0.178}, "H9": {"Vzz_1e21_V_per_m2": 2.59, "asymmetry": 0.08, "isotope": "2H", "quadrupole_coupling_size_MHz": 0.179, "highest_NQR_line_MHz": 0.138}, "H10": {"Vzz_1e21_V_per_m2": 2.96, "asymmetry": 0.12, "isotope": "2H", "quadrupole_coupling_size_MHz": 0.205, "highest_NQR_line_MHz": 0.16}, "H11": {"Vzz_1e21_V_per_m2": 2.8, "asymmetry": 0.03, "isotope": "2H", "quadrupole_coupling_size_MHz": 0.193, "highest_NQR_line_MHz": 0.147}, "H12": {"Vzz_1e21_V_per_m2": 2.58, "asymmetry": 0.08, "isotope": "2H", "quadrupole_coupling_size_MHz": 0.178, "highest_NQR_line_MHz": 0.137}, "H13": {"Vzz_1e21_V_per_m2": 3.28, "asymmetry": 0.12, "isotope": "2H", "quadrupole_coupling_size_MHz": 0.227, "highest_NQR_line_MHz": 0.177}, "H14": {"Vzz_1e21_V_per_m2": 2.82, "asymmetry": 0.04, "isotope": "2H", "quadrupole_coupling_size_MHz": 0.195, "highest_NQR_line_MHz": 0.148}, "H15": {"Vzz_1e21_V_per_m2": 2.9, "asymmetry": 0.07, "isotope": "2H", "quadrupole_coupling_size_MHz": 0.2, "highest_NQR_line_MHz": 0.154}, "H16": {"Vzz_1e21_V_per_m2": 3.44, "asymmetry": 0.12, "isotope": "2H", "quadrupole_coupling_size_MHz": 0.238, "highest_NQR_line_MHz": 0.186}, "H17": {"Vzz_1e21_V_per_m2": 2.61, "asymmetry": 0.08, "isotope": "2H", "quadrupole_coupling_size_MHz": 0.18, "highest_NQR_line_MHz": 0.138}, "H18": {"Vzz_1e21_V_per_m2": 3.37, "asymmetry": 0.13, "isotope": "2H", "quadrupole_coupling_size_MHz": 0.233, "highest_NQR_line_MHz": 0.182}, "C1": {"Vzz_1e21_V_per_m2": 4.09, "asymmetry": 0.31}, "C2": {"Vzz_1e21_V_per_m2": 4.0, "asymmetry": 0.16}, "C3": {"Vzz_1e21_V_per_m2": -3.62, "asymmetry": 0.16}, "C4": {"Vzz_1e21_V_per_m2": 1.28, "asymmetry": 0.42}, "C5": {"Vzz_1e21_V_per_m2": 0.75, "asymmetry": 0.16}, "C6": {"Vzz_1e21_V_per_m2": 3.19, "asymmetry": 0.25}, "C7": {"Vzz_1e21_V_per_m2": 0.74, "asymmetry": 0.21}, "C8": {"Vzz_1e21_V_per_m2": -3.6, "asymmetry": 0.12}, "C9": {"Vzz_1e21_V_per_m2": 1.27, "asymmetry": 0.45}, "C10": {"Vzz_1e21_V_per_m2": 4.03, "asymmetry": 0.18}, "C11": {"Vzz_1e21_V_per_m2": 3.98, "asymmetry": 0.32}, "O1": {"Vzz_1e21_V_per_m2": -13.4, "asymmetry": 0.65, "Vzz_axis": "at 86° to the line to its nearest atom, an H", "isotope": "17O", "quadrupole_coupling_size_MHz": 8.3, "highest_NQR_line_MHz": 2.33}, "O2": {"Vzz_1e21_V_per_m2": -11.9, "asymmetry": 0.66, "Vzz_axis": "at 87° to its shortest bond (to C)", "isotope": "17O", "quadrupole_coupling_size_MHz": 7.34, "highest_NQR_line_MHz": 2.05}, "O3": {"Vzz_1e21_V_per_m2": 17.7, "asymmetry": 0.74, "Vzz_axis": "at 31° to its shortest bond (to C)", "isotope": "17O", "quadrupole_coupling_size_MHz": 10.9, "highest_NQR_line_MHz": 3.02}, "O4": {"Vzz_1e21_V_per_m2": -10.7, "asymmetry": 0.71, "Vzz_axis": "at 85° to its shortest bond (to C)", "isotope": "17O", "quadrupole_coupling_size_MHz": 6.63, "highest_NQR_line_MHz": 1.84}, "O5": {"Vzz_1e21_V_per_m2": -13.2, "asymmetry": 0.87, "Vzz_axis": "at 88° to the line to its nearest atom, an H", "isotope": "17O", "quadrupole_coupling_size_MHz": 8.2, "highest_NQR_line_MHz": 2.22}, "O6": {"Vzz_1e21_V_per_m2": -11.2, "asymmetry": 0.99, "isotope": "17O", "quadrupole_coupling_size_MHz": 6.92, "highest_NQR_line_MHz": 1.83}, "O7": {"Vzz_1e21_V_per_m2": -10.9, "asymmetry": 0.64, "Vzz_axis": "at 86° to its shortest bond (to C)", "isotope": "17O", "quadrupole_coupling_size_MHz": 6.73, "highest_NQR_line_MHz": 1.89}, "O8": {"Vzz_1e21_V_per_m2": 17.6, "asymmetry": 0.71, "Vzz_axis": "at 31° to its shortest bond (to C)", "isotope": "17O", "quadrupole_coupling_size_MHz": 10.9, "highest_NQR_line_MHz": 3.02}, "O9": {"Vzz_1e21_V_per_m2": 9.64, "asymmetry": 0.93, "Vzz_axis": "towards a neighbouring C", "isotope": "17O", "quadrupole_coupling_size_MHz": 5.97, "highest_NQR_line_MHz": 1.6}, "O10": {"Vzz_1e21_V_per_m2": -12.7, "asymmetry": 0.8, "Vzz_axis": "at 83° to the line to its nearest atom, an H", "isotope": "17O", "quadrupole_coupling_size_MHz": 7.85, "highest_NQR_line_MHz": 2.15}}}, "structure": {"cell": {"a": 7.279, "b": 8.58, "c": 11.464, "alpha": 86.57, "beta": 86.63, "gamma": 88.56}, "sites": [["Cd", "2i", 0.2523, 0.2492, 0.4831], ["H", "2i", 0.0797, 0.715, 0.6478], ["H", "2i", 0.0483, 0.8935, 0.6134], ["H", "2i", 0.0301, 0.8144, 0.131], ["H", "2i", 0.0906, 0.3306, 0.1688], ["H", "2i", 0.1313, 0.5897, 0.9769], ["H", "2i", 0.2194, 0.5558, 0.5464], ["H", "2i", 0.2064, 0.4642, 0.7208], ["H", "2i", 0.1356, 0.5796, 0.4225], ["H", "2i", 0.2242, 0.8432, 0.2147], ["H", "2i", 0.2405, 0.9075, 0.0018], ["H", "2i", 0.2709, 0.5702, 0.0976], ["H", "2i", 0.2765, 0.8641, 0.7986], ["H", "2i", 0.3577, 0.5996, 0.7077], ["H", "2i", 0.3727, 0.5829, 0.953], ["H", "2i", 0.42, 0.3471, 0.8435], ["H", "2i", 0.4171, 0.661, 0.4179], ["H", "2i", 0.4733, 0.8309, 0.8832], ["H", "2i", 0.4693, 0.8329, 0.3709], ["C", "2i", 0.0343, 0.1757, 0.687], ["C", "2i", 0.0793, 0.8762, 0.2038], ["C", "2i", 0.1544, 0.1123, 0.0934], ["C", "2i", 0.1584, 0.2743, 0.0953], ["C", "2i", 0.2435, 0.0332, 0.0025], ["C", "2i", 0.2532, 0.3612, 1.0056], ["C", "2i", 0.2581, 0.5354, 0.0084], ["C", "2i", 0.3369, 0.122, 0.913], ["C", "2i", 0.3424, 0.2843, 0.9142], ["C", "2i", 0.4192, 0.8978, 0.8078], ["C", "2i", 0.4649, 0.1431, 0.2999], ["O", "2i", 0.0219, 0.7875, 0.5913], ["O", "2i", 0.0343, 0.3203, 0.6593], ["O", "2i", 0.0582, 0.0397, 0.1853], ["O", "2i", 0.1253, 0.0769, 0.6293], ["O", "2i", 0.2279, 0.5739, 0.7014], ["O", "2i", 0.2362, 0.5275, 0.4644], ["O", "2i", 0.3891, 0.0397, 0.3665], ["O", "2i", 0.4293, 0.06, 0.82], ["O", "2i", 0.4482, 0.2878, 0.3175], ["O", "2i", 0.4802, 0.2722, 0.6098]], "relaxed_in": "r²SCAN+rVV10", "starting_structure": "a measured one from the Crystallography Open Database"}, "ground_state": {"method": "r²SCAN+rVV10", "program": "dft", "energy_above_hull_meV_per_atom": 139, "magnetic_order": "none"}, "notes_on_the_results": {"notes": ["By Löwdin's projections, O1's p orbital along the axis of Vzz holds 1.95 electrons, and the two across it 1.60 each on average; O3's p orbital along the axis of Vzz holds 1.25 electrons, and the two across it 1.73 each on average; O8's p orbital along the axis of Vzz holds 1.25 electrons, and the two across it 1.73 each on average. These counts move charge from anions to cations, so they compare only between sites with like neighbours, and to about 0.03 electron. In our tests such counts followed large changes of a gradient, but not always those of about 10%.", "Where the asymmetry is near 1, Vzz's sign and axis say little.", "The remaining notes are on the crystal's structure and ground state.", "Its volume ends 6% smaller than in the measured structure from which it began. The calculation leaves out thermal and zero-point expansion."]}, "run_times": {"this_property": ["r²SCAN+rVV10 single point with electric field gradients (80 atoms, 60 k-points): 42 s on 16 vCPUs (AMD EPYC).", "r²SCAN+rVV10 single point (80 atoms, 60 k-points): 58 s on 16 vCPUs (AMD EPYC).", "Together these used 27 vCPU-minutes."]}}